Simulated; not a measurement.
{"formula": "TlBr2", "space_group": "Pnna", "property": "spin–orbit splittings at the band edges", "method": {"name": "r²SCAN with spin–orbit coupling", "program": "dft", "known_error": "In our tests on 11 semiconductors with no atom heavier than tellurium, r²SCAN's split-off energies were typically 5% under the measured ones (in Carrier and Wei, arXiv:cond-mat/0403409), while its gaps are usually too narrow, and its spin splittings have had only one test against measurement (Sakano et al., arXiv:1205.3005)."}, "notes": ["The bands, and so the gap, were made self-consistent with spin–orbit coupling, with no atom moved.", "The crystal has an inversion, which with time reversal keeps every level twofold, so no band's spins are split.", "The remaining notes are on the crystal's structure and ground state.", "The gap of a halide in r²SCAN+rVV10 is typically 25 to 35% too narrow, by our tests."], "values": {"r²SCAN_gap_without_the_coupling_eV": 1.75, "r²SCAN_gap_with_the_coupling_eV": 1.73, "valence_top_at": "Γ", "conduction_bottom_at": "Γ", "valence_spin_splitting_meV": 0, "valence_spin_splitting_coefficient_α_eV_Å": 0, "conduction_spin_splitting_meV": 0, "conduction_spin_splitting_coefficient_α_eV_Å": 0}, "structure": {"cell": {"a": 7.986, "b": 10.144, "c": 10.429}, "sites": [["Tl", "4c", 0.25, 0, 0.1779], ["Tl", "4d", 0.676, 0.25, 0.25], ["Br", "8e", -0.0055, 0.0503, 0.3248], ["Br", "8e", 0.1432, 0.6956, 0.4599]], "relaxed_in": "r²SCAN+rVV10", "starting_structure": "a measured one from the Crystallography Open Database"}, "ground_state": {"method": "r²SCAN+rVV10", "program": "dft", "energy_above_hull_meV_per_atom": 1, "magnetic_order": "none"}, "notes_on_the_results": {"notes": ["Without the coupling, neither edge is a threefold level that lies clear of the other bands, so no split-off energy is given."]}, "run_times": {"this_property": ["r²SCAN single point (24 atoms, 3×3×3 k-mesh): 26 s on 4 vCPUs (AMD EPYC).", "r²SCAN single point (24 atoms, 54 k-points): 12 s on 16 vCPUs (AMD EPYC).", "r²SCAN single point with band energies, 2 runs (24 atoms, 3×3×3 k-mesh): 8 s (bands at 4 k-points) and 18 s (bands at 47 k-points) on 16 vCPUs (AMD EPYC).", "r²SCAN+SOC single point with band energies (24 atoms, 3×3×3 k-mesh, with a search for the band edges over many further k-points): 31 s on 16 vCPUs (AMD EPYC).", "Together these used 20 vCPU-minutes."]}}